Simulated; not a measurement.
{"formula": "Cd2Mn3O8", "space_group": "C2/m", "property": "surface energy and band edges", "of": {"face": "(1 0 0)", "termination": "Cd, with 4 O at 1.22 Å beneath it as cut"}, "method": {"name": "r²SCAN+U (U = 1.7 eV on Mn) on a slab, with HSE06 for the band edges that are marked so", "program": "dft", "known_error": "Magnets with a gap are untested, and on ten faces of other crystals ionisation energies were on average 0.8 eV too low in r²SCAN and 0.4 eV off in HSE06, and up to 1.7 and 1.1 too low. No slab in those tests had a U."}, "notes": ["The slab was started in the crystal's magnetic order, and no other was tried at the face.", "The moments are sizes, for each element's outermost atoms, however deep those lie. Each is within a sphere whose radius is about 0.4 of its atom's shortest bond, so a change in that bond at the face changes the value by that alone.", "The cut breaks 20.9 Cd–O (2.38 to 2.40 Å) bonds per nm², for the two new faces together.", "With a U, the d or f electrons at a face may have several states, and no other was sought.", "The slab is bare and stoichiometric. A learned potential (PET-OMat) chose its cut and starting positions, from which r²SCAN+U relaxed it, with its middle held. A reconstruction may have been missed.", "The remaining notes are on the crystal's structure and ground state.", "In our tests on oxides, the gap in r²SCAN with a U missed measured ones by 0.5 eV on average, and was about as often too wide as too narrow.", "r²SCAN+U can choose the wrong magnetic order, or give one to a crystal that really has none."], "caution": "The crystal's structure or ground state is in some doubt; see the notes after the results.", "values": {"surface_energy_J_per_m2": 0.97, "ionisation_energy_eV": 5.09, "electron_affinity_eV": 3.3, "ionisation_energy_hse06_eV": 5.84, "electron_affinity_hse06_eV": 2.83, "gap_at_face_eV": 1.8, "tensile_surface_stress_averaged_over_directions_N_per_m": -2.4, "outer_atoms_move_out_from_slab_middle_A": {"Cd": -0.52}, "moment_within_spheres_of_topmost_atoms_μB": {"Mn": 2.61}, "their_moment_within_spheres_in_the_crystal_μB": {"Mn": 2.62}}, "structure": {"cell": {"a": 10.789, "b": 5.817, "c": 4.944, "beta": 109.08}, "sites": [["Cd", "4i", 0.2789, 0, 0.8394], ["Mn", "2a", 0, 0, 0], ["Mn", "4h", 0, 0.2585, 0.5], ["O", "4i", 0.0973, 0, 0.4013], ["O", "4i", 0.3966, 0, 0.5483], ["O", "8j", 0.1027, 0.2225, 0.8891]], "relaxed_in": "r²SCAN+U (U = 1.7 eV on Mn)", "starting_structure": "a measured one from the Crystallography Open Database", "slab": {"atoms": 52, "thickness_A": 20.4, "surface_cell": {"a": 4.94, "b": 5.82, "gamma": 90.0}}}, "ground_state": {"method": "r²SCAN+U", "program": "dft", "energy_above_hull_meV_per_atom": 0, "magnetic_order": "ferromagnetic", "kind_of_order_is_decided_in_this_method": false}, "notes_on_the_results": {"notes": ["The remaining notes are on the crystal's structure and ground state.", "The magnetic order is undecided, since the lowest states are too close to rank with confidence.", "The gap depends on the order: in r²SCAN+U and on the same k-points, another state, with opposed spins and no net moment, has a gap that is 0.27 eV wider."]}, "run_times": {"this_property": ["The learned potential PET-OMat, first guess at the structure, which DFT may not use (13 atoms): 9 s on 4 vCPUs (AMD EPYC).", "The learned potential PET-OMat, screening and relaxations of candidate slabs, 4 runs: from 83 s (at most 96 atoms, 1 face) to 5.7 min (at most 96 atoms, 15 faces) on 16 vCPUs, summing to 10 min.", "r²SCAN+U relaxation in a fixed cell (39 atoms, 12 k-points, spin-polarised, cell with vacuum, 4 steps): 52 s on 4 vCPUs (AMD EPYC 9R45).", "r²SCAN+U single point, 2 runs (spin-polarised): 23 s (13 atoms, 100 k-points) and 55 s (39 atoms, 20 k-points, cell with vacuum) on 4 vCPUs.", "r²SCAN+U relaxation in a fixed cell, 5 runs (spin-polarised, cell with vacuum): from 23 s (52 atoms, 12 k-points, 2 steps) to 1.7 min (65 atoms, 16 k-points, 5 steps) on 16 vCPUs, summing to 4.5 min.", "r²SCAN+U single point, 10 runs (spin-polarised): from 8 s (13 atoms, 200 k-points) to 65 s (52 atoms, 20 k-points, cell with vacuum) on 16 vCPUs, summing to 5.8 min.", "r²SCAN+U single point, 2 runs (13 atoms, spin-polarised): 30 s (96 k-points) and 41 s (100 k-points) on 4 vCPUs (Intel Xeon).", "r²SCAN+U single point with band energies, 3 runs (spin-polarised, cell with vacuum): from 71 s (52 atoms, 20 k-points, bands at 29 k-points) to 2.2 min (65 atoms, 25 k-points, bands at 26 k-points) on 16 vCPUs (AMD EPYC), summing to 5.0 min.", "r²SCAN+U single point with band energies (13 atoms, 48 k-points, bands at 1 k-point, spin-polarised): 20 s on 4 vCPUs (Intel Xeon).", "HSE06 single point with band energies (13 atoms, 48 k-points, bands at 5 k-points, spin-polarised): 35 s on 16 vCPUs (AMD EPYC).", "HSE06 single point, 3 runs (39 atoms, spin-polarised, cell with vacuum): from 94 s (6 k-points) to 3.2 min (9 k-points) on 16 vCPUs (AMD EPYC), summing to 6.9 min.", "Together these used 9.1 vCPU-hours.", "These runs were for 3 cuts of its faces together."]}}